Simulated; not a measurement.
{"formula": "Ba2CdPuO6", "space_group": "P2_1/c", "property": "electric field gradients and quadrupole couplings", "method": {"name": "r²SCAN+U (U = 1 eV on Pu)", "program": "dft", "known_error": "In our tests on 74 crystals, none a known magnet or with a U, 83 quadrupole couplings lay typically 10% from the measured ones, but small ones can be far off, and in four salts with nearly degenerate d orbitals Fe's Mössbauer splittings were mostly 1.6 to 3 times too large."}, "notes": ["The gradients are for atoms at rest. Vzz is the tensor's principal value of largest size. A coupling is the size of eQVzz/h, for the isotope's tabulated quadrupole moment Q (Stone, IAEA, INDC(NDS)-0833, 2021). A site's number counts its element's sites in the structure's order.", "Spin–orbit coupling is left out, which can move the gradients at and beside Pu. In our tests it moved some heavy elements' by next to nothing, and Bi's in Bi₂Se₃ by over half.", "The gradients are those of the magnetic state, whose order, uneven filling of the orbitals or slight distortion can give a site a gradient or an asymmetry that the structure's symmetry forbids. Where it makes a site's atoms differ, the largest is given. An NQR line leaves out the hyperfine field of that order, which would split it.", "The remaining notes are on the crystal's structure and ground state.", "With spin–orbit coupling a gap in r²SCAN+U is usually too narrow, so it needn't be nearer the real one than the gap without.", "r²SCAN+U can choose the wrong magnetic order, or give one to a crystal that really has none."], "caution": "Some of these results are doubtful; see the notes after them.", "structure": {"cell": {"a": 6.119, "b": 6.041, "c": 10.485, "beta": 125.26}, "sites": [["Ba", "4e", 0.2522, 0.0116, 0.7497], ["Cd", "2a", 0, 0, 0], ["Pu", "2d", 0.5, 0, 0.5], ["O", "4e", 0.2015, 0.0065, 0.2633], ["O", "4e", 0.2781, 0.7216, 0.0311], ["O", "4e", 0.3118, 0.2452, 0.0329]], "relaxed_in": "r²SCAN+U (U = 1 eV on Pu)", "starting_structure": "a calculated one from the Alexandria database"}, "values": {"sites": {"Ba": {"Vzz_1e21_V_per_m2": -5.48, "asymmetry": 0.19, "isotope": "137Ba", "quadrupole_coupling_size_MHz": 31.3, "highest_NQR_line_MHz": 15.7}, "Cd": {"Vzz_1e21_V_per_m2": -0.82, "asymmetry": 0.7}, "Pu": {"Vzz_1e21_V_per_m2": null}, "O1": {"Vzz_1e21_V_per_m2": 5.22, "asymmetry": 0.21, "Vzz_axis": "along its bonds to Cd and Pu", "isotope": "17O", "quadrupole_coupling_size_MHz": 3.23, "highest_NQR_line_MHz": 0.962}, "O2": {"Vzz_1e21_V_per_m2": 5.08, "asymmetry": 0.37, "Vzz_axis": "along its bonds to Cd and Pu", "isotope": "17O", "quadrupole_coupling_size_MHz": 3.15, "highest_NQR_line_MHz": 0.92}, "O3": {"Vzz_1e21_V_per_m2": 4.98, "asymmetry": 0.31, "Vzz_axis": "along its bonds to Cd and Pu", "isotope": "17O", "quadrupole_coupling_size_MHz": 3.08, "highest_NQR_line_MHz": 0.908}}}, "ground_state": {"method": "r²SCAN+U", "program": "dft", "energy_above_hull_meV_per_atom": 0, "magnetic_order": "antiferromagnetic"}, "notes_on_the_results": {"notes": ["In 10²¹ V/m², Vzz comes out as −6.7 (asymmetry 0.96) at Pu. That isn't given as a value, since the f shell may be partly filled, and this calculation can't be relied on for which of its orbitals are filled.", "By Löwdin's projections, O1's p orbital along the axis of Vzz holds 1.54 electrons, and the two across it 1.66 each on average; O2's p orbital along the axis of Vzz holds 1.54 electrons, and the two across it 1.66 each on average; O3's p orbital along the axis of Vzz holds 1.55 electrons, and the two across it 1.66 each on average. These counts move charge from anions to cations, so they compare only between sites with like neighbours, and to about 0.03 electron. In our tests an imbalance of under 0.2 electron followed the gradient poorly.", "Where the asymmetry is near 1, Vzz's sign and axis say little.", "The remaining notes are on the crystal's structure and ground state.", "The ground state's moments on plutonium are the spins alone, without the orbital moments that spin–orbit coupling brings. The real moments on plutonium, and their order, may be quite different, or they may vanish.", "The electrons with a U may settle in several states, and this is the lowest that a search found in this cell.", "The ground state's band edges weren't searched for again with spin–orbit coupling, so its gap with that may be too wide."]}, "run_times": {"this_property": ["r²SCAN+U single point with electric field gradients (40 atoms, 54 k-points, spin-polarised): 3.5 min on 16 vCPUs (Intel Xeon).", "r²SCAN+U single point (40 atoms, 54 k-points, spin-polarised): 3.2 min on 16 vCPUs (Intel Xeon).", "Together these used 1.8 vCPU-hours."]}}